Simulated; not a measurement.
{"formula": "AgSbSe2F6", "space_group": "C2/c", "property": "spin–orbit splittings at the band edges", "method": {"name": "r²SCAN with spin–orbit coupling", "program": "dft", "known_error": "In our tests on 11 semiconductors with no atom heavier than tellurium, r²SCAN's split-off energies were typically 5% under the measured ones (in Carrier and Wei, arXiv:cond-mat/0403409), while its gaps are usually too narrow, and its spin splittings have had only one test against measurement (Sakano et al., arXiv:1205.3005)."}, "notes": ["The bands, and so the gap, were made self-consistent with spin–orbit coupling, with no atom moved.", "The crystal has an inversion, which with time reversal keeps every level twofold, so no band's spins are split.", "The remaining notes are on the crystal's structure and ground state.", "r²SCAN puts Cu's and Ag's filled d levels too high, so such a compound's gap is typically 1 to 2 eV too narrow, and can close."], "structure": {"cell": {"a": 21.846, "b": 10.665, "c": 10.721, "beta": 118.8}, "sites": [["Ag", "4e", 0, 0.026, 0.25], ["Ag", "8f", 0.1686, 0.4756, 0.6555], ["Sb", "4c", 0.25, 0.25, 0], ["Sb", "4d", 0.25, 0.25, 0.5], ["Sb", "4e", 0, 0.4749, 0.25], ["Se", "8f", 0.0461, 0.1727, 0.6067], ["Se", "8f", 0.0673, 0.1616, 0.0873], ["Se", "8f", 0.1045, 0.0285, 0.5332], ["F", "4e", 0, 0.2974, 0.25], ["F", "4e", 0, 0.6524, 0.25], ["F", "8f", 0.0519, 0.4764, 0.4518], ["F", "8f", 0.0846, 0.474, 0.2407], ["F", "8f", 0.1653, 0.2874, 0.5024], ["F", "8f", 0.1694, 0.1514, 0.8953], ["F", "8f", 0.1931, 0.3803, 0.0102], ["F", "8f", 0.2056, 0.1182, 0.3692], ["F", "8f", 0.2251, 0.3644, 0.3469], ["F", "8f", 0.2397, 0.3202, 0.8277]], "relaxed_in": "r²SCAN", "starting_structure": "a measured one from the Crystallography Open Database"}, "values": {"r²SCAN_gap_without_the_coupling_eV": 1.99, "r²SCAN_gap_with_the_coupling_eV": 1.98, "valence_top_at": "Γ", "conduction_bottom_at": "Γ", "valence_spin_splitting_meV": 0, "valence_spin_splitting_coefficient_α_eV_Å": 0, "conduction_spin_splitting_meV": 0, "conduction_spin_splitting_coefficient_α_eV_Å": 0}, "ground_state": {"method": "r²SCAN", "program": "dft", "energy_above_hull_meV_per_atom": 0, "magnetic_order": "none"}, "notes_on_the_results": {"notes": ["Without the coupling, the valence edge at Γ has three levels within 227 meV. With it, the second pair of levels there lies 235 meV lower than the first, and the third 236 meV lower. The closest fit to one threefold level has a split-off energy of under 1 meV. That doesn't count as a value, since the fit misses one of the levels by 18 meV.", "Without the coupling, the conduction edge isn't a threefold level that lies clear of the other bands, so it gets no split-off energy."]}, "run_times": {"this_property": ["r²SCAN+SOC single point with band energies (60 atoms, 12 k-points, with a search for the band edges over many further k-points): 1.9 min on 16 vCPUs (AMD EPYC)."]}}